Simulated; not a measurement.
{"formula": "LaGaBi2", "space_group": "P4/mmm", "property": "plasma frequency and Fermi velocity", "method": {"name": "r²SCAN+rVV10", "program": "The DFT code and BoltzTraP2 26.3.1", "known_error": "In our tests on 28 metals, its plasma frequencies missed the measured ones by 13% in the median and were mostly too high, most of all in the magnets Fe and FeSn, at 1.7 and 2.6 times the measured."}, "notes": ["BoltzTraP2 interpolated the bands from 1100 irreducible k-points. The sums over the Fermi surface are at 300 K, without spin–orbit coupling. The plasma frequency is Drude's, unscreened. All electrons are taken to have one mean free path λ, which isn't calculated. Correlations that make electrons heavier are left out."], "caution": "The crystal's structure or ground state is in some doubt; see the notes after the results.", "values": {"plasma_frequency_eV": 6.44, "rms_fermi_velocity_1e5_m_per_s": 8.56, "resistivity_times_mean_free_path_1e-16_ohm_m2": 11.0, "lowest_plasma_frequency_eV": 4.37, "highest_plasma_frequency_eV": 7.26, "resistivity_times_mean_free_path_along_best_axis_1e-16_ohm_m2": 9.07, "resistivity_times_mean_free_path_along_worst_axis_1e-16_ohm_m2": 19.2}, "structure": {"cell": {"a": 4.854, "c": 4.767}, "sites": [["La", "1a", 0, 0, 0], ["Ga", "1c", 0.5, 0.5, 0], ["Bi", "2e", 0, 0.5, 0.5]], "relaxed_in": "r²SCAN+rVV10", "starting_structure": "a calculated one from the Alexandria database"}, "ground_state": {"method": "r²SCAN+rVV10", "program": "dft", "energy_above_hull_meV_per_atom": 125, "magnetic_order": "none"}, "notes_on_the_results": {"notes": ["The plasma frequency is 7.26 eV in the ab plane and 4.37 along c, with a root mean square of 6.44. On their own k-mesh, these sums have 0.61 states per eV and atom at the Fermi level.", "The resistivity times λ is 9.07 × 10⁻¹⁶ Ω m² in the ab plane and 19.2 along c, with a harmonic mean of 11.0.", "The remaining notes are on the crystal's structure and ground state.", "The crystal lies 125 meV per atom above another structure of this formula, a measured one (COD 4313218) in space group P6/mmm."]}, "run_times": {"this_property": ["r²SCAN+rVV10 single point with band energies, 2 runs (4 atoms, 392 k-points): 6 s (bands at 75 k-points) and 8 s (bands at 180 k-points) on 4 vCPUs (AMD EPYC).", "r²SCAN+rVV10 single point with band energies, 5 runs (4 atoms, 392 k-points): from 5 s (bands at 448 k-points) to 8 s (bands at 320 k-points) on 16 vCPUs, summing to 35 s.", "BoltzTraP2, band interpolation and Boltzmann transport, 4 runs (4 atoms, 4 bands): from 10 s (75 irreducible k-points) to 14 s (1,100 irreducible k-points) on 4 vCPUs (AMD EPYC), summing to 48 s.", "Together these used 13 vCPU-minutes."]}}